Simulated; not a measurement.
{"formula": "Na3BiO4", "space_group": "P2/c", "property": "lattice thermal conductivity", "of": {"temperature_K": 300}, "method": {"name": "the phonons' Boltzmann equation with three-phonon, four-phonon and isotope scattering, and wave-like tunnelling between branches, on forces from r²SCAN", "program": "The DFT code, phono3py 4.13 and FourPhonon 1.3, with our own scripts for the force constants", "known_error": "In our test of r²SCAN near 300 K on 44 crystals that are bonded in three dimensions, it lay typically 13% above single crystals' measured values and 50% above polycrystals', and one in ten was off by a factor of 2."}, "notes": ["The conductivity is a mean over directions, for the perfect lattice as it is at 0 K, whether or not that survives to this temperature.", "The force constants were fitted to the forces in 86 randomly displaced supercells, with Born charges found by perturbation theory with r²SCAN.", "The strongest bonds set the cubic forces' share, which says little of a loosely held atom.", "The carriers' medians are weighted by the heat that each mode carries, and that of the free path needn't be the product of the other two. These medians follow whichever modes still carry the heat, so more scattering can raise them.", "Branches are counted from the lowest at each wavevector.", "The phonons' mesh has 441 wavevectors, and a listed mode's share of the heat is that of all its equivalent wavevectors together. The modes nearest Γ also stand for the longer waves that the mesh misses, so their shares, and those of the lowest frequencies, depend on the mesh.", "Tunnelling between branches is in the conductivity, and is left out of the shares of the heat and of the medians.", "An element's sites are numbered in the order in which the structure lists them.", "Wavevectors q are in the reciprocal axes of the conventional cell.", "The vibrations are calculated without spin–orbit coupling, which can shift them with such heavy atoms.", "The remaining notes are on the crystal's structure and ground state.", "The gap in r²SCAN is typically 20 to 30% too narrow, by our tests."], "caution": "The crystal's structure or ground state is in some doubt; see the notes after the results.", "structure": {"cell": {"a": 5.839, "b": 6.676, "c": 5.652, "beta": 109.81}, "sites": [["Na", "2e", 0, 0.1023, 0.25], ["Na", "2e", 0, 0.6292, 0.25], ["Na", "2f", 0.5, 0.8816, 0.25], ["Bi", "2f", 0.5, 0.363, 0.25], ["O", "4g", 0.2646, 0.1538, 0.0315], ["O", "4g", 0.2913, 0.3989, 0.5012]], "relaxed_in": "r²SCAN", "starting_structure": "a measured one from the Crystallography Open Database"}, "values": {"conductivity_W_per_m_K": 2.9, "conductivity_by_axis_W_per_m_K": {"a": 2.9, "b": 2.4, "c": 3.4}, "isotopically_pure_conductivity_W_per_m_K": 2.9, "conductivity_in_100_nm_grains_W_per_m_K": 2.1, "conductivity_by_axis_within_one_100_nm_grain_W_per_m_K": {"a": 2.2, "b": 1.7, "c": 2.5}, "frequency_below_which_heat_is_carried_in_100_nm_grains_cm-1": {"50%": 64, "90%": 323}, "percent_of_heat_by_the_lowest_three_branches_in_100_nm_grains": 70, "lattice_thermal_diffusivity_mm2_per_s": 1.1, "isochoric_heat_capacity_MJ_per_m3_K": 2.68, "heat_carriers": {"median_free_path_nm": 22, "median_speed_km_per_s": 2.7, "median_lifetime_ps": 8.2, "percent_of_heat_capacity_that_carries_half_the_heat": 0.61}, "frequency_below_which_heat_is_carried_cm-1": {"50%": 52, "90%": 260}, "percent_of_heat_by_frequency_cm-1": {"0 to 50": 48, "50 to 100": 32, "100 to 150": 3, "150 to 200": 4, "200 to 250": 4, "250 to 300": 2, "300 to 350": 2, "350 to 400": 1, "400 to 450": 2, "over 450": 4}, "percent_of_heat_by_branch": {"1": 15, "2": 44, "3": 20, "4": 1, "5": 0, "6": 0, "7 to 48": 20}, "modes_that_carry_the_most_heat": [{"branch": 2, "at": "q = (1/7, 1/7, 0)", "equivalent_wavevectors": 4, "frequency_cm-1": 35, "speed_km_per_s": 3.0, "lifetime_ps": 52, "percent_of_heat": 5.2}, {"branch": 2, "at": "q = (0, 1/7, 1/9)", "equivalent_wavevectors": 4, "frequency_cm-1": 30, "speed_km_per_s": 3.0, "lifetime_ps": 48, "percent_of_heat": 4.4}, {"branch": 2, "at": "q = (1/7, 0, −1/9)", "equivalent_wavevectors": 2, "frequency_cm-1": 28, "speed_km_per_s": 3.0, "lifetime_ps": 65, "percent_of_heat": 4.0}, {"branch": 3, "at": "q = (0, 0, 1/9)", "equivalent_wavevectors": 2, "frequency_cm-1": 36, "speed_km_per_s": 5.0, "lifetime_ps": 24, "percent_of_heat": 3.4}, {"branch": 2, "at": "q = (0, 1/7, 0)", "equivalent_wavevectors": 2, "frequency_cm-1": 22, "speed_km_per_s": 3.0, "lifetime_ps": 62, "percent_of_heat": 3.3}, {"branch": 1, "at": "q = (1/7, 0, −1/9)", "equivalent_wavevectors": 2, "frequency_cm-1": 26, "speed_km_per_s": 2.9, "lifetime_ps": 43, "percent_of_heat": 2.4}, {"branch": 2, "at": "q = (1/7, 1/7, 1/9)", "equivalent_wavevectors": 4, "frequency_cm-1": 45, "speed_km_per_s": 2.8, "lifetime_ps": 29, "percent_of_heat": 2.0}, {"branch": 3, "at": "q = (1/7, 0, 0)", "equivalent_wavevectors": 2, "frequency_cm-1": 41, "speed_km_per_s": 4.5, "lifetime_ps": 14, "percent_of_heat": 1.9}], "heat_capacity_weighted_anharmonic_linewidth_percent_of_frequency": 2.8, "cubic_forces_at_classical_thermal_displacements_percent_of_harmonic": 18, "four_phonon_percent_of_heat_carrying_phonons_scattering": 11, "tunnelling_percent_of_conductivity": 10}, "ground_state": {"method": "r²SCAN", "program": "dft", "energy_above_hull_meV_per_atom": 0, "magnetic_order": "none"}, "notes_on_the_results": {"notes": ["The conductivity would be 15% higher without four-phonon scattering, and unchanged in the relaxation-time approximation.", "Our own correction for the longest sound waves, which phono3py's mesh samples poorly, gives 14% of the conductivity.", "The grains' walls are taken to scatter every phonon. The conductivity in grains includes 0.30 W/(m K) of tunnelling, which was calculated again with the walls' scattering added to the modes' widths. The values by axis within one grain include tunnelling.", "Tunnelling isn't calculated again for the mean values without four-phonon scattering and with one isotope of each element, but is held at 0.29 W/(m K).", "By the fitted force constants, the lowest optical mode at Γ is 90 cm⁻¹, with 77% of its kinetic energy on Bi and 16% on Na; and the lowest mode of the waves that double the cell, at q = (0, 1/2, 0), is 52 cm⁻¹, with 73% of its kinetic energy on Bi and 18% on O (11% on O2). A mode can be low because its atoms are heavy, so these shares needn't show which atom is held most loosely.", "A separate calculation of its harmonic spectrum, by frozen waves, found no imaginary mode at its own wavevectors.", "The remaining notes are on the crystal's structure and ground state.", "Learned potentials relaxed some other structures of this formula and put them higher, and DFT didn't calculate them, so one may still be lower."]}, "run_times": {"this_property": ["Drawing of randomly displaced supercells: 2 s on 4 vCPUs (AMD EPYC).", "r²SCAN single point, 84 runs: from 9 s (64 atoms, 2×2×2 k-mesh) to 29 s (80 atoms, 18 k-points) on 16 vCPUs, summing to 21 min.", "r²SCAN single point, 6 runs (48 atoms): from 20 s (2×2×2 k-mesh) to 27 s (9 k-points) on 4 vCPUs (AMD EPYC), summing to 2.2 min.", "r²SCAN DFPT permittivity and Born charges with their ground state (16 atoms, 72 k-points, further k-points of its own for the field's response): 43 s on 16 vCPUs (AMD EPYC).", "phono3py and FourPhonon, phonon Boltzmann transport with three-phonon scattering and randomly sampled four-phonon processes, after a fit of force constants to given forces (16 atoms, 441 three-phonon q-points): 5.1 min on 16 vCPUs (AMD EPYC).", "Together these used 7.4 vCPU-hours."]}}